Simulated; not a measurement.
{"formula": "Sc2O3", "space_group": "Ia-3", "property": "the elastic constants, and the bulk, shear and Young's moduli", "method": {"name": "small strains, starting from the crystal as relaxed in PBEsol", "program": "our DFT code", "run_in": "PBEsol", "as_run": ["Our DFT code strained the relaxed crystal, in PBEsol."], "in_general": "The cell is strained slightly along each independent direction, its atoms are relaxed, and the elastic constants are read from the stresses, in the ground state's own method and magnetic order. The moduli are Hill's means for a dense polycrystal at 0 K. They say how a perfect crystal gives at first, and nothing of when it yields or breaks. Our DFT code, VASP or ABINIT gives the forces and stresses, and our own scripts fit the constants to them. Outside our DFT code they also relax the atoms, and they correct VASP's stress for its cutoff."}, "notes": ["Our DFT code strained the relaxed crystal, in PBEsol."], "structure": {"cell": {"a": 9.788}, "sites": [["Sc", "8a", 0, 0, 0], ["Sc", "24d", 0.2864, 0, 0.25], ["O", "48e", 0.0955, 0.1415, 0.6311]], "relaxed_in": "PBEsol", "starting_structure": "a measured one from the Crystallography Open Database"}, "values": {"bulk_modulus_in_GPa": 179, "shear_modulus_in_GPa": 83, "Young's_modulus_in_GPa": 216}, "notes_on_the_results": {"notes": ["Elastic constants in GPa (atoms relaxed under strains of about 1%): C₁₁ = 280, C₁₂ = 129, C₄₄ = 89.0.", "A polycrystal, by Hill's mean: bulk modulus 179 GPa, shear modulus 83.3 GPa, Young's modulus 216 GPa, Poisson's ratio 0.30."]}, "run_times": {"this_calculation": ["Our DFT code, PBEsol relaxation in a fixed cell for the elastic constants, 3 runs (40 atoms, 4×4×4 k-mesh): from 6 s (1 step) to 71 s (4 steps) on 16 vCPUs, summing to 2.0 min."]}}